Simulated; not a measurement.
{"series": "Pd through openings in monolayer 1H-NbS₂", "what_changes": "the opening", "about": "These values are gathered from the members' own records, and the series may have further members that aren't given here. A pair of members is compared in the methods that have both. The methods disagree on it if two put it in opposite orders, each by more than any stated margin, and it's otherwise too close to tell if one is within that margin. Signs are counted likewise. A percentage is null where the mean size is within the margin. Agreement between methods doesn't show that they're right.", "quantities": [{"quantity": "the barrier for one neutral atom to pass through, from where it lands on the upper face (0 where it falls into the opening; a low one can hide a deep trap, as it leaves out the energy to get away), in eV", "methods_and_checks": ["Plane-wave PAW DFT in our DFT code, on a neutral, free-standing sheet. r²SCAN+rVV10 (in TaS₂ and NbS₂, rev-vdW-DF2) relaxed the minima and paths, which the learned potential PET-MAD-S 1.6 proposed, and the other functionals are single points at its structures. The barriers are unchecked, as we found no measured one for a metal's passage through a known opening. Against related measurements, mostly on supported sheets or bulk crystals, r²SCAN+rVV10 missed two of our marks. Taking a top under the free atom's energy plus 0.3 eV as passable, it gave 4 of 5 reported outcomes (3 of them inferred with DFT's help), but not the only one that was blocked, Au at bilayer silica. For K on graphene it gave a binding 46% (0.46 eV) stronger, and a height just over 7% lower, than those on graphite, against marks of 25% and 7%. It met our marks on 6 bond lengths in graphene's holes (1.2% off on average; 4 are EXAFS fits of N-doped carbon powders) and on adatoms' sites and magnetism (5 of 6 right, but not Co's site). The search can miss a lower path or minimum. A second one, with other random starts and twice the effort, moved 5 of 58 random cases' barriers by over 0.1 eV: one down by 0.4 eV (53%), and four up by 8 to 14%. Another learned potential led DFT to a barrier over 0.1 eV lower in 2 of 27 (by 4 to 5%), and to such a deeper minimum in 1 of 28 (by 7% of its binding). Cells about twice as large moved 10 barriers by 0.05 eV on average (1.5% of their mean, but 45% of the smallest), and their binding energies by up to 7%, though the cases that depend most on the k-mesh weren't among them. In 4 cases VASP, on the same structures, differed by up to 0.02 eV in the barrier (at most 8%) and up to 0.13 eV in the binding energy (29% of that one)."], "members": [{"member": "no defect", "rev-vdW-DF2": 2.92, "r²SCAN+rVV10": 3.29, "RPBE": 3.09}, {"member": "one S vacancy in the upper face", "note": "On the way from below the atom meets a trap, out of which it has to climb about 2.0 eV in rev-vdW-DF2, more than the barrier from that side.", "rev-vdW-DF2": 1.94, "RPBE": 1.89}, {"member": "two S vacancies, one in each face and as close as they can be", "rev-vdW-DF2": 1.36, "r²SCAN+rVV10": 1.44, "RPBE": 1.59}]}, {"quantity": "the atom's binding energy in the deepest minimum that was found at the opening with the sheet's atoms in their places, from the free atom (positive where it binds), in eV", "methods_and_checks": ["Plane-wave PAW DFT in our DFT code, on a neutral, free-standing sheet. r²SCAN+rVV10 (in TaS₂ and NbS₂, rev-vdW-DF2) relaxed the minima and paths, which the learned potential PET-MAD-S 1.6 proposed, and the other functionals are single points at its structures. The barriers are unchecked, as we found no measured one for a metal's passage through a known opening. Against related measurements, mostly on supported sheets or bulk crystals, r²SCAN+rVV10 missed two of our marks. Taking a top under the free atom's energy plus 0.3 eV as passable, it gave 4 of 5 reported outcomes (3 of them inferred with DFT's help), but not the only one that was blocked, Au at bilayer silica. For K on graphene it gave a binding 46% (0.46 eV) stronger, and a height just over 7% lower, than those on graphite, against marks of 25% and 7%. It met our marks on 6 bond lengths in graphene's holes (1.2% off on average; 4 are EXAFS fits of N-doped carbon powders) and on adatoms' sites and magnetism (5 of 6 right, but not Co's site). The search can miss a lower path or minimum. A second one, with other random starts and twice the effort, moved 5 of 58 random cases' barriers by over 0.1 eV: one down by 0.4 eV (53%), and four up by 8 to 14%. Another learned potential led DFT to a barrier over 0.1 eV lower in 2 of 27 (by 4 to 5%), and to such a deeper minimum in 1 of 28 (by 7% of its binding). Cells about twice as large moved 10 barriers by 0.05 eV on average (1.5% of their mean, but 45% of the smallest), and their binding energies by up to 7%, though the cases that depend most on the k-mesh weren't among them. In 4 cases VASP, on the same structures, differed by up to 0.02 eV in the barrier (at most 8%) and up to 0.13 eV in the binding energy (29% of that one)."], "members": [{"member": "no defect", "rev-vdW-DF2": 3.31, "RPBE": 2.45}, {"member": "one S vacancy in the upper face", "rev-vdW-DF2": 3.68, "r²SCAN+rVV10": 4.03, "RPBE": 2.74}, {"member": "two S vacancies, one in each face and as close as they can be", "rev-vdW-DF2": 4.56, "r²SCAN+rVV10": 4.85, "RPBE": 3.55}]}]}